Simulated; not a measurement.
{"formula": "NiPtF6", "space_group": "P-31c", "property": "infrared spectrum", "method": {"name": "r²SCAN+U (U = 2.4 eV on Ni), from the harmonic vibrations at Γ and the Born charges, with those charges from Berry phases, and with the electronic permittivity in HSE06", "program": "dft", "known_error": "In our tests of r²SCAN on 200 measured infrared and Raman lines of 41 crystals, half of the frequencies were within 1.6% and nine in ten within 7%, soft ones worst, but no intensity was compared with a measurement; none of those tests was on a magnet."}, "notes": ["In our tests HSE06's electronic permittivity was 5% below the measured one in MnO, and 7 to 25% below PBEsol+U's in four oxides.", "By symmetry, the optical modes are 3A1g + 7Eg, seen in Raman spectra alone; 4A2u + 8Eu, seen in infrared spectra alone; and 4A1u + 4A2g, seen in neither.", "Only a few kinds of bond are examined in naming a mode's motion, so it may also stretch others.", "The lines are at their harmonic, transverse frequencies. Stability away from Γ wasn't calculated. Intensities are areas, averaged over directions and for a mole of the formula as it's written. A relative one has the largest as 100, and is null where symmetry forbids the line. Brackets give the direction of the field that is absorbed. Only the main shares of the kinetic energy are given.", "The values leave out spin–orbit coupling.", "The remaining notes are on the crystal's structure and ground state.", "In our tests on five chlorides and bromides, the gap in r²SCAN with a U was up to 1.5 eV too narrow. We have tested no fluoride, whose gap may be several eV too narrow.", "With spin–orbit coupling a gap in r²SCAN+U is usually too narrow, so it needn't be nearer the real one than the gap without.", "r²SCAN+U can choose the wrong magnetic order, or give one to a crystal that really has none."], "caution": "The crystal's structure or ground state is in some doubt; see the notes after the results.", "values": {"infrared_active_lines": 12, "strongest_line_cm-1": 547, "its_intensity_km_per_mol": 807, "total_intensity_km_per_mol": 1832, "highest_polar_longitudinal_frequency_cm-1": 644, "lines": [{"frequency_cm-1": 88, "symmetry": "Eu (⊥ c)", "relative_intensity": 0, "raman_active": false, "kinetic_energy": "Pt 68%, F 32%"}, {"frequency_cm-1": 114, "symmetry": "Eg", "relative_intensity": null, "raman_active": true, "kinetic_energy": "F 64%, Ni 36%"}, {"frequency_cm-1": 127, "symmetry": "A1u", "relative_intensity": null, "raman_active": false, "kinetic_energy": "Pt 73%, F 27%"}, {"frequency_cm-1": 155, "symmetry": "Eg", "relative_intensity": null, "raman_active": true, "kinetic_energy": "F 100%"}, {"frequency_cm-1": 155, "symmetry": "A2g", "relative_intensity": null, "raman_active": false, "kinetic_energy": "Ni 51%, F 49%"}, {"frequency_cm-1": 204, "symmetry": "Eu (⊥ c)", "relative_intensity": 8, "raman_active": false, "kinetic_energy": "Ni 52%, F 33%"}, {"frequency_cm-1": 205, "symmetry": "Eg", "relative_intensity": null, "raman_active": true, "kinetic_energy": "F 69%, Ni 31%"}, {"frequency_cm-1": 211, "symmetry": "A2g", "relative_intensity": null, "raman_active": false, "kinetic_energy": "F 99%"}, {"frequency_cm-1": 211, "symmetry": "A2u (∥ c)", "relative_intensity": 9, "raman_active": false, "kinetic_energy": "Ni 64%, F 27%"}, {"frequency_cm-1": 224, "symmetry": "Eu (⊥ c)", "relative_intensity": 0, "raman_active": false, "kinetic_energy": "F 77%"}, {"frequency_cm-1": 237, "symmetry": "A2u (∥ c)", "relative_intensity": 2, "raman_active": false, "kinetic_energy": "F 81%, Pt 19%"}, {"frequency_cm-1": 244, "symmetry": "Eu (⊥ c)", "relative_intensity": 2, "raman_active": false, "kinetic_energy": "F 93%"}, {"frequency_cm-1": 245, "symmetry": "A1g", "relative_intensity": null, "raman_active": true, "kinetic_energy": "F 100%"}, {"frequency_cm-1": 277, "symmetry": "A1u", "relative_intensity": null, "raman_active": false, "kinetic_energy": "F 90%"}, {"frequency_cm-1": 287, "symmetry": "Eg", "relative_intensity": null, "raman_active": true, "kinetic_energy": "F 100%"}, {"frequency_cm-1": 302, "symmetry": "A1g", "relative_intensity": null, "raman_active": true, "kinetic_energy": "F 100%"}, {"frequency_cm-1": 337, "symmetry": "Eg", "relative_intensity": null, "raman_active": true, "kinetic_energy": "F 68%, Ni 32%", "motion": "stretches Ni–F"}, {"frequency_cm-1": 338, "symmetry": "A2g", "relative_intensity": null, "raman_active": false, "kinetic_energy": "F 55%, Ni 45%", "motion": "stretches Ni–F"}, {"frequency_cm-1": 346, "symmetry": "Eu (⊥ c)", "relative_intensity": 0, "raman_active": false, "kinetic_energy": "F 91%"}, {"frequency_cm-1": 362, "symmetry": "A1u", "relative_intensity": null, "raman_active": false, "kinetic_energy": "F 98%"}, {"frequency_cm-1": 365, "symmetry": "A2u (∥ c)", "relative_intensity": 7, "raman_active": false, "kinetic_energy": "F 77%, Ni 20%", "motion": "stretches Ni–F"}, {"frequency_cm-1": 376, "symmetry": "Eu (⊥ c)", "relative_intensity": 14, "raman_active": false, "kinetic_energy": "F 75%, Ni 19%", "motion": "stretches Ni–F"}, {"frequency_cm-1": 547, "symmetry": "Eu (⊥ c)", "relative_intensity": 100, "raman_active": false, "kinetic_energy": "F 83%, Pt 16%", "motion": "stretches Pt–F"}, {"frequency_cm-1": 557, "symmetry": "A2u (∥ c)", "relative_intensity": 66, "raman_active": false, "kinetic_energy": "F 83%, Pt 17%", "motion": "stretches Pt–F"}, {"frequency_cm-1": 559, "symmetry": "Eu (⊥ c)", "relative_intensity": 17, "raman_active": false, "kinetic_energy": "F 85%", "motion": "stretches Pt–F"}, {"frequency_cm-1": 575, "symmetry": "Eg", "relative_intensity": null, "raman_active": true, "kinetic_energy": "F 100%", "motion": "stretches Pt–F"}, {"frequency_cm-1": 588, "symmetry": "Eg", "relative_intensity": null, "raman_active": true, "kinetic_energy": "F 99%", "motion": "stretches Pt–F and Ni–F"}, {"frequency_cm-1": 602, "symmetry": "A2g", "relative_intensity": null, "raman_active": false, "kinetic_energy": "F 96%", "motion": "stretches Pt–F and Ni–F"}, {"frequency_cm-1": 606, "symmetry": "A1g", "relative_intensity": null, "raman_active": true, "kinetic_energy": "F 100%", "motion": "stretches Pt–F"}, {"frequency_cm-1": 640, "symmetry": "A1u", "relative_intensity": null, "raman_active": false, "kinetic_energy": "F 86%", "motion": "stretches Pt–F"}]}, "structure": {"cell": {"a": 4.856, "c": 9.187}, "sites": [["Ni", "2c", "1/3", "2/3", 0.25], ["Pt", "2b", 0, 0, 0], ["F", "12i", 0.0021, 0.3278, 0.1231]], "relaxed_in": "r²SCAN+U (U = 2.4 eV on Ni)", "starting_structure": "a calculated one from the Alexandria database"}, "ground_state": {"method": "r²SCAN+U", "program": "dft", "energy_above_hull_meV_per_atom": 9, "magnetic_order": "ferromagnetic"}, "notes_on_the_results": {"notes": ["The Born charges, as means over directions and each element's atoms, are 2.45 for Ni, 3.26 for Pt and −0.95 for F. A line's dipole needn't follow from the mean Born charges, since their principal values run from −2.03 to −0.40 for F.", "The remaining notes are on the crystal's structure and ground state.", "The crystal lies 9 meV per atom above another structure of this formula, a measured one (COD 1536617) in space group R-3."]}, "run_times": {"this_property": ["r²SCAN+U finite-difference Γ-point phonons with their ground state (16 atoms, 108 k-points, spin-polarised): 2.3 min on 16 vCPUs (Intel Xeon).", "r²SCAN+U single point with Berry-phase polarisation (16 atoms, 144 k-points, spin-polarised): 19 s on 4 vCPUs (Intel Xeon).", "r²SCAN+U single point with Berry-phase polarisation, 8 runs (16 atoms, 144 k-points, spin-polarised): 37 to 73 s each on 16 vCPUs (Intel Xeon), summing to 7.0 min.", "HSE06 single point (16 atoms, 32 k-points, spin-polarised): 37 s on 16 vCPUs (Intel Xeon).", "HSE06 DFPT permittivity and Born charges with their ground state (16 atoms, 32 k-points, further k-points of its own for the field's response, spin-polarised): 3.5 min on 32 vCPUs (Intel Xeon).", "Together these used 4.6 vCPU-hours."]}}